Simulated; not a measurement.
{"material": "ScGa on Si(110)", "family": "metallic compounds on silicon and germanium", "design": {"semiconductor": "Si", "face": "(110)", "contact": "ScGa"}, "name": "ScGa on Si(110)", "semiconductor": "Si", "semiconductor_face": "(110)", "contact": "ScGa", "contact_structure": "relaxed from COD 2310243", "contact_space_group": "Cmcm", "spin": "none, so any magnetic order is left out", "terminating_element": null, "segregated_element": null, "method": "Periodic cells of alternating semiconductor and contact, each with two interfaces and its own orientation of the contact, which takes the strain. The learned potential PET-MAD chose each cell's endings and arrangement. Our DFT code then relaxed all but the semiconductor's middle in r²SCAN (PAW, 480 eV). A barrier joins r²SCAN's Fermi level to the bulk's HSE06 band edges through the electrostatic potential in that middle, with spin–orbit coupling in the valence edge. It and the interface energy are means of the cell's two interfaces. The interface energy is against the bulk semiconductor and the strained contact, whose strain energy is the learned potential's, at the chemical potentials given, which are in the middle of any range that is left free, and against the pure element for any added atoms. That with no reservoir has each cell at the potentials that favour it least, of those that the two crystals allow. A relaxation has settled once its forces are under 0.12 eV/Å and the next step promises under 0.03 eV, or once they are under 0.35 eV/Å and two steps have gained under 0.03 eV.", "check_against_measurements": {"summary": "This method failed its comparison with measurements on such contacts. Against published barriers of 12 compound contacts on Si and Ge, half of them sputtered nitrides and most with one reading, it was 0.30 eV off (root mean square). The difference between two contacts was 0.36 eV off, which is worse than the 0.26 eV of predicting none, and had the right sign in only 7 of 18 pairs that differ by 0.2 eV or more. Three of the nitrides, including the worst miss, had an amorphous layer at the interface, which the calculation lacks, but it fails without them too. SiGe and interface energies are unchecked. So these values are this method's, and aren't known to be a real contact's.", "properties": {}}, "notes": ["every interface is clean and at 0 K; the search lets the outer 3 to 4 Å of each crystal mix, which for a reactive metal can take up most or all of the contact, as that may be only 11 Å thick", "the search is short and can miss the lowest arrangement, and the barriers have no image lowering or band bending", "the k-mesh is shifted to leave out the zone's centre, so states at a band's very edge aren't sampled; a negative barrier means that the Fermi level lies in the band, and its size is rough", "VASP supplied the band edges' small steps from the k-mesh to the true extrema, and the spin–orbit shift"], "caution": "Some of these results are doubtful; see the notes after them.", "electron_barrier_eV": 0.37, "hole_barrier_eV": 0.75, "hse06_band_gap_eV": 1.12, "interface_energy_J_per_m2": -0.56, "interface_energy_with_no_reservoir_J_per_m2": 0.52, "values_are": "means over the cells", "cells_without_a_result": 0, "barrier_standard_error_eV": 0.14, "barrier_standard_error_is": "from the 0.14 eV by which such a contact's cells usually scatter", "chemical_potentials_against_the_elements_eV": {"Si": 0.0, "Sc": -0.7, "Ga": -0.7}, "cells": [{"contact_face": "(110)", "contact_strains_percent": [-0.6, -0.6], "area_angstrom2": 41.8, "formula": "Ga12Sc20Si52", "electron_barrier_eV": 0.37, "hole_barrier_eV": 0.75, "interface_energy_J_per_m2": -0.56, "k_mesh": [4, 4, 1], "largest_force_eV_per_angstrom": 0.072, "relaxation_settled": true, "thickest_mixed_layer_angstrom": 1.6, "contact_atoms": 32, "contact_atoms_over_3.6_angstrom_from_the_semiconductors": 20, "structure_from_the_learned_potential": {"lattice_angstrom": [[3.846, 5.44, 0.0], [-3.846, 5.44, 0.0], [-0.027, -2.417, 39.869]], "species": ["Ga", "Ga", "Ga", "Ga", "Sc", "Sc", "Sc", "Sc", "Si", "Si", "Si", "Si", "Sc", "Sc", "Si", "Si", "Si", "Si", "Si", "Si", "Si", "Si", "Si", "Si", "Si", "Si", "Si", "Si", "Si", "Si", "Si", "Si", "Si", "Si", "Si", "Si", "Si", "Si", "Si", "Si", "Si", "Si", "Si", "Si", "Si", "Si", "Si", "Si", "Si", "Si", "Si", "Si", "Si", "Si", "Si", "Si", "Si", "Si", "Sc", "Sc", "Si", "Si", "Si", "Si", "Sc", "Sc", "Sc", "Sc", "Ga", "Ga", "Ga", "Ga", "Sc", "Sc", "Sc", "Sc", "Ga", "Ga", "Ga", "Ga", "Sc", "Sc", "Sc", "Sc"], "cartesian_positions_angstrom": [[0.012, 1.403, -16.471], [0.012, 6.843, -16.471], [-1.91, 5.335, -15.829], [1.936, 5.335, -15.829], [-1.911, 8.137, -14.81], [1.935, 8.137, -14.81], [0.01, 10.896, -13.727], [0.01, 5.456, -13.727], [0.01, 8.24, -12.788], [0.01, 2.8, -12.788], [1.934, 6.84, -12.16], [-1.913, 6.84, -12.16], [-1.912, 4.103, -11.163], [1.934, 4.103, -11.163], [-1.91, 6.827, -9.711], [1.937, 6.826, -9.711], [0.012, 10.871, -9.607], [0.012, 5.432, -9.606], [-1.916, 8.187, -7.728], [1.93, 8.187, -7.728], [0.008, 9.55, -7.68], [0.008, 4.11, -7.679], [-1.919, 6.804, -5.792], [1.927, 6.804, -5.792], [-3.843, 5.448, -5.752], [0.004, 5.448, -5.752], [0.0, 9.519, -3.846], [0.0, 4.08, -3.846], [1.923, 2.72, -3.846], [-1.923, 2.72, -3.846], [-1.923, 6.8, -1.923], [1.923, 6.8, -1.923], [-3.846, 5.44, -1.923], [0.0, 5.44, -1.923], [0.0, 9.519, 0.0], [0.0, 4.08, 0.0], [-1.923, 8.159, 0.0], [-1.923, 2.72, 0.0], [-1.923, 6.8, 1.923], [1.923, 6.8, 1.923], [-3.846, 5.44, 1.923], [0.0, 5.44, 1.923], [0.0, 9.519, 3.846], [0.0, 4.08, 3.846], [-1.923, 8.159, 3.846], [-1.923, 2.72, 3.846], [-1.926, 6.791, 5.75], [1.92, 6.791, 5.75], [-3.85, 5.436, 5.791], [-0.004, 5.436, 5.791], [-1.93, 2.688, 7.678], [1.916, 2.688, 7.678], [-0.008, 4.051, 7.725], [-0.007, 9.49, 7.725], [1.916, 6.8, 9.597], [-1.93, 6.8, 9.597], [-0.006, 5.413, 9.703], [-0.006, -0.027, 9.704], [-0.013, 2.688, 11.148], [-0.013, 8.128, 11.148], [-0.01, 5.389, 12.15], [-0.01, -0.051, 12.15], [-1.935, 3.989, 12.779], [1.911, 3.989, 12.779], [1.912, 6.771, 13.712], [-1.934, 6.771, 13.712], [-0.015, 9.533, 14.8], [-0.015, 4.093, 14.8], [-0.012, 1.455, 15.813], [-0.012, 6.894, 15.813], [1.911, 5.385, 16.454], [-1.935, 5.385, 16.454], [1.912, 2.731, 17.517], [-1.934, 2.731, 17.517], [-0.013, 0.155, 18.55], [-0.013, 5.595, 18.55], [-0.012, 8.384, 19.618], [-0.012, 2.945, 19.618], [1.911, 6.867, 20.234], [-1.936, 6.867, 20.234], [1.911, 4.219, 21.306], [-1.936, 4.219, 21.306], [-0.013, 1.642, 22.34], [-0.013, 7.082, 22.34]]}, "structure_relaxed_in_r2scan": {"lattice_angstrom": [[3.846, 5.44, 0.0], [-3.846, 5.44, 0.0], [-0.022, -2.479, 39.918]], "species": ["Ga", "Ga", "Ga", "Ga", "Sc", "Sc", "Sc", "Sc", "Si", "Si", "Si", "Si", "Sc", "Sc", "Si", "Si", "Si", "Si", "Si", "Si", "Si", "Si", "Si", "Si", "Si", "Si", "Si", "Si", "Si", "Si", "Si", "Si", "Si", "Si", "Si", "Si", "Si", "Si", "Si", "Si", "Si", "Si", "Si", "Si", "Si", "Si", "Si", "Si", "Si", "Si", "Si", "Si", "Si", "Si", "Si", "Si", "Si", "Si", "Sc", "Sc", "Si", "Si", "Si", "Si", "Sc", "Sc", "Sc", "Sc", "Ga", "Ga", "Ga", "Ga", "Sc", "Sc", "Sc", "Sc", "Ga", "Ga", "Ga", "Ga", "Sc", "Sc", "Sc", "Sc"], "cartesian_positions_angstrom": [[0.011, 1.441, -16.497], [0.011, 6.881, -16.497], [-1.912, 5.379, -15.845], [1.934, 5.379, -15.845], [-1.913, 8.185, -14.767], [1.934, 8.185, -14.767], [0.011, 10.965, -13.755], [0.011, 5.525, -13.755], [0.01, 8.306, -12.773], [0.01, 2.866, -12.773], [1.934, 6.897, -12.186], [-1.912, 6.897, -12.186], [-1.913, 4.177, -11.208], [1.933, 4.177, -11.208], [-1.916, 6.78, -9.739], [1.931, 6.78, -9.739], [0.008, 10.828, -9.584], [0.008, 5.389, -9.584], [-1.92, 8.148, -7.742], [1.926, 8.148, -7.742], [0.003, 9.514, -7.661], [0.003, 4.075, -7.661], [-1.923, 6.795, -5.792], [1.924, 6.795, -5.792], [-3.846, 5.431, -5.751], [0.0, 5.431, -5.751], [0.0, 9.519, -3.846], [0.0, 4.08, -3.846], [1.923, 2.72, -3.846], [-1.923, 2.72, -3.846], [-1.923, 6.8, -1.923], [1.923, 6.8, -1.923], [-3.846, 5.44, -1.923], [0.0, 5.44, -1.923], [0.0, 9.519, 0.0], [0.0, 4.08, 0.0], [-1.923, 8.159, 0.0], [-1.923, 2.72, 0.0], [-1.923, 6.8, 1.923], [1.923, 6.8, 1.923], [-3.846, 5.44, 1.923], [0.0, 5.44, 1.923], [0.0, 9.519, 3.846], [0.0, 4.08, 3.846], [-1.923, 8.159, 3.846], [-1.923, 2.72, 3.846], [-1.928, 6.807, 5.748], [1.918, 6.807, 5.748], [-3.851, 5.444, 5.789], [-0.005, 5.444, 5.789], [-1.93, 2.724, 7.656], [1.916, 2.724, 7.656], [-0.007, 4.089, 7.735], [-0.007, 9.528, 7.735], [1.916, 6.846, 9.576], [-1.931, 6.846, 9.576], [-0.008, 5.456, 9.73], [-0.008, 0.016, 9.73], [-0.007, 2.627, 11.191], [-0.007, 8.066, 11.191], [-0.009, 5.347, 12.175], [-0.009, -0.092, 12.175], [-1.932, 3.938, 12.755], [1.915, 3.938, 12.755], [1.914, 6.719, 13.737], [-1.932, 6.719, 13.737], [-0.009, 9.5, 14.747], [-0.009, 4.06, 14.747], [-0.01, 1.428, 15.825], [-0.01, 6.868, 15.825], [1.913, 5.368, 16.476], [-1.933, 5.368, 16.476], [1.913, 2.705, 17.548], [-1.934, 2.705, 17.548], [-0.01, 0.137, 18.534], [-0.01, 5.576, 18.534], [-0.011, 8.364, 19.634], [-0.011, 2.924, 19.634], [1.912, 6.86, 20.257], [-1.934, 6.86, 20.257], [1.912, 4.205, 21.361], [-1.934, 4.205, 21.361], [-0.011, 1.631, 22.345], [-0.011, 7.071, 22.345]]}}], "notes_on_the_results": {"notes": ["in its cell the two crystals have mixed, so the interface isn't abrupt: the barrier there is that of the mixed layer found, and not of the contact's own crystal and face, and the interface energy includes the heat of that reaction, as far as this thin cell and short search let it go", "the search could add or remove atoms at the chemical potentials given, as if from a reservoir, and the interface energy includes what that gained; had the two crystals been their only source, with pure elements left over, the same cells would give 0.52 J/m², or less if those elements reacted in turn"]}, "run_times": ["structure search with the learned potential PET-MAD, 3 runs (84 to 127 atoms): 272 to 534 s each on 16 vCPUs (Intel Xeon).", "r²SCAN relaxation in our DFT code (84 atoms): 38 s on 16 vCPUs (AMD EPYC).", "r²SCAN single point in our DFT code (84 atoms): 159 s on 16 vCPUs (AMD EPYC)."]}